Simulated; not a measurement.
{"property": "XPS core-level shifts at a defect", "host": "α-Al₂O₃", "formula": "Al2O3", "space_group": "R-3c", "defect": "C on a site of Al next to F on a site of O", "symbol": "C_Al–F_O(+2)", "charge": 2, "series": ["Core-level shifts of C in α-Al₂O₃", "Core-level shifts of F in α-Al₂O₃", "Core-level shifts of the host's atoms around a guest on a site of Al next to F on a site of O in α-Al₂O₃"], "method": "Every value is calculated by DFT, and not measured, in the plane-wave PAW program VASP 6.6.1. The cell has 190 sites, on a lattice from r²SCAN in our DFT code, with one mean-value k-point, a cutoff of 410 eV and the PAW files Al_GW, C, F and O. The start is the lowest state of this charge in an earlier search of many sites, shapes and spins, in r²SCAN and HSE06. Its relaxation is in the meta-GGA r²SCAN, as a closed shell. That state's bonds, charges and core levels are used to choose at most three atoms, within 5.5 Å of the defect. On that structure, r²SCAN, the screened hybrid HSE06 and the GGA PBEsol give each one's binding energy as the difference of two total energies (ΔSCF), without and with a whole core hole. Its electron leaves the cell, the valence electrons relax, and the atoms and the other core electrons are held. The hole has no spin, and there is no spin–orbit coupling. Such an energy holds a constant of the PAW file, so only its shift is given, from a reference in the same supercell. Our own code aligns each cell with the perfect one by its far atoms' core levels, and takes out the potential of a charged defect's images, as Kumagai and Oba's point charges (Phys. Rev. B 89, 195205) in the crystal's calculated static permittivity. Bader charges are from critic2, with the smooth valence density summed in the whole density's basins, so they can differ from all-electron ones. The warm-ups start from neutral atoms' density, which in a charged cell draws a harmless warning from VASP's mixer (BRMIX).", "definitions": "A positive shift is to a higher binding energy. It's that between two peaks of one sample, with one Fermi level, in the limit of few defects. A defect that moves the Fermi level also moves all the peaks together, which isn't counted. A charged defect's own potential is counted, with no screening by free carriers or by a nearby defect of the other sign. The initial-state part is from the Kohn–Sham core level in the ground state, and the screening part is the rest, which is negative where the electrons screen the hole better than at the reference. The final state is the one that an SCF with a closed shell reached, and there are no satellites, widths or intensities. Few atoms lie beside a dilute defect, so a shift doesn't show that its peak could be seen. A small v is a vacancy.", "lab_check": "This method missed its lab check, whose mark was a mean miss of 25%. On 36 shifts of a host's atom with one or two known bonds changed, r²SCAN's mean miss was 0.63 eV, or 56% of the measured shifts' mean size (59% in HSE06 and 52% in PBEsol). Of the 34 that were measured at 0.3 eV or more, it gave 33 the right sign and 1 almost no shift, but it gave the smaller shift of Si–H in silicon the wrong sign. All are lines of O, C, Si, Ge or As, so no metal's line was checked, and none was measured at a lone defect in a bulk crystal. They are of the same bond at a surface, at an interface or in a film, where its strain, screening and charge differ. Our shift was too large in 13 of the 14 where our defect was charged (mostly O–H), and too small in 15 of the 22 where it was neutral. On 6 shifts between two forms of a guest, mostly in heavily doped or implanted samples, r²SCAN's mean miss was 2.55 eV (89%), with every sign right. Most of that miss is from two shifts in SiO₂ between forms of opposite charge, which it made about 2.5 times too large.", "known_error": "In our tests in r²SCAN, a cell about twice as large moved 35 shifts at 16 charged defects by a mean 0.02 eV (1.5% of their mean size) and at most 0.08, and 12 shifts at 6 neutral ones by a mean 0.04 eV (6%) and at most 0.15, at a deep defect in silicon. A cutoff of 600 eV with harder PAW files for the light elements moved 20 shifts by a mean 0.01 eV (0.7%). Like atoms' core levels in the perfect cells differ by up to 0.04 eV, and mostly by under 0.01, so a shift of under 0.1 eV means little. Searching 61 defects again, with three times the random moves, found a lower state at 7 of their 183 stable charges (4%).", "lines": [{"line": "C 1s", "atom": "C1", "which": "the defect's own C", "neighbours_in_r²SCAN": "3 O at 1.30 to 1.31 Å", "Bader_charge_in_r²SCAN_e": 2.31, "against": "the line of C_Al(+1) in the same crystal", "note": "With the hole the lowest empty level lies only 0.12 eV in r²SCAN and 0.11 eV in PBEsol above the highest filled one, at this k-point. So some charge may have fallen towards that hole, or another final state may lie close by, and this shift is less sure. With the hole in the reference the lowest empty level lies only 0.16 eV in r²SCAN and 0.14 eV in PBEsol above the highest filled one, at this k-point. So some charge may have fallen towards that hole, or another final state may lie close by, and this shift is less sure.", "shift_eV": {"r²SCAN": 0.37, "HSE06": 0.35, "PBEsol": 0.36}, "agreement_between_methods": "The three methods agree on the sign. They span 0.02 eV, or 6% of their mean size.", "parts_in_r²SCAN_eV": {"initial_state": 0.33, "screening": 0.04}, "alignment_and_images_included_in_r²SCAN_eV": 0.31, "reference_sites_in_r²SCAN": [{"neighbours": "3 O at 1.30 Å", "Bader_charge_e": 2.31}]}, {"line": "F 1s", "atom": "F2", "which": "the defect's own F", "neighbours_in_r²SCAN": "3 Al at 1.85 to 2.13 Å", "Bader_charge_in_r²SCAN_e": -0.92, "against": "the line of F_O(+1) in the same crystal", "shift_eV": {"r²SCAN": -0.1, "HSE06": -0.08, "PBEsol": -0.08}, "agreement_between_methods": "The three methods agree that it's within 0.1 eV of zero. They span 0.02 eV.", "parts_in_r²SCAN_eV": {"initial_state": -0.3, "screening": 0.2}, "alignment_and_images_included_in_r²SCAN_eV": 0.26, "reference_sites_in_r²SCAN": [{"neighbours": "4 Al at 1.94 to 2.18 Å", "Bader_charge_e": -0.94}]}, {"line": "O 1s", "atom": "O5", "which": "the O whose bonds the defect changes most, or one of several such, which is on or near a site of its own, 1.3 Å from the nearest part of the defect", "neighbours_in_r²SCAN": "1 C at 1.31 Å and 1 Al at 2.03 Å", "Bader_charge_in_r²SCAN_e": -1.38, "against": "the line of O in the perfect crystal", "shift_eV": {"r²SCAN": 3.23, "HSE06": 3.24, "PBEsol": 3.08}, "agreement_between_methods": "The three methods agree on the sign. They span 0.16 eV, or 5% of their mean size.", "parts_in_r²SCAN_eV": {"initial_state": 3.33, "screening": -0.1}, "alignment_and_images_included_in_r²SCAN_eV": 0.61, "reference_sites_in_r²SCAN": [{"neighbours": "4 Al at 1.86 to 1.97 Å", "Bader_charge_e": -1.67}]}], "structure_in_r²SCAN": {"shape": "One C lies 0.85 Å from a 6-fold site of Al, with 3 O at 1.30 to 1.31 Å. One F lies on a 4-fold site of O, with 3 Al at 1.85 to 2.13 Å. Those two atoms are 2.75 Å apart.", "largest_force_eV_per_Å": 0.02, "triplet_above_the_closed_shell_at_this_structure_and_k_point_eV": 4.83, "nearest_and_most_shifted_atoms": {"columns": "atom, x, y and z (Å from the defect's middle), Bader charge (e), and initial-state shift (eV; Al 2p, C 1s, F 1s and O 1s) from its own site in the perfect crystal, or for one of the defect's own atoms from its reference", "rows": ["C1 0.398 -0.703 1.115 +2.31 +0.33", "F2 -0.398 0.703 -1.115 -0.92 -0.30", "O3 1.050 -1.824 1.155 -1.38 +3.25", "O4 -0.903 -0.700 1.125 -1.38 +3.29", "O5 1.040 0.434 1.124 -1.38 +3.33", "Al6 0.364 2.127 -0.211 +2.52 +1.35", "Al7 -2.067 0.675 -1.981 +2.52 +0.81", "Al8 0.453 -0.816 -2.338 +2.52 +0.34", "O9 -1.243 -0.574 -3.205 -1.67 +0.49", "O10 -1.279 1.934 -3.228 -1.67 +0.56", "O11 -1.025 2.027 1.108 -1.67 +1.08", "O12 1.289 0.652 -3.212 -1.67 +0.35", "O13 1.900 -0.718 -1.176 -1.64 -0.36", "O14 -0.382 -2.018 -1.192 -1.64 -0.35", "O15 -2.709 2.146 -1.058 -1.67 +0.64", "O16 -0.542 3.429 -1.056 -1.67 +0.75", "Al17 -1.995 0.749 2.019 +2.51 +1.09", "Al18 0.357 2.115 2.549 +2.50 +1.02", "O19 1.122 3.208 1.147 -1.67 +1.11"]}, "references": {"C_Al(+1)": "One C lies 0.86 Å from a 6-fold site of Al, with 3 O at 1.30 Å.", "F_O(+1)": "One F lies on a 4-fold site of O, with 4 Al at 1.94 to 2.18 Å."}, "primitive_cell_Å": ["-4.7596 0.0000 0.0000", "2.3798 -4.1219 0.0000", "-2.3798 1.3740 4.3321"], "supercell_matrix": [[-2, -3, -1], [0, 2, -1], [3, 0, -1]], "nearest_image_Å": 12.7}, "run_times": ["r²SCAN relaxation in VASP, with core levels and a triplet's single point, 3 runs (190 atoms): 535 to 767 s each on 16 vCPUs (AMD EPYC).", "r²SCAN relaxation of the perfect cell in VASP, with core levels and Bader charges (190 atoms): 284 s on 16 vCPUs (AMD EPYC).", "r²SCAN single point in VASP, and its Bader charges in critic2, 4 runs (190 atoms): 224 to 241 s each on 16 vCPUs (AMD EPYC, Intel Xeon).", "r²SCAN single points without a core hole and with each, in VASP, from a semilocal warm-up, 4 runs (190 atoms): 305 to 1,501 s each on 16 vCPUs (AMD EPYC).", "HSE06 single point without a core hole, in VASP, from a semilocal warm-up, 4 runs (190 atoms): 828 to 1,161 s each on 16 vCPUs (AMD EPYC, Intel Xeon).", "HSE06 single point with a core hole, in VASP, from a semilocal warm-up, 6 runs (190 atoms): 919 to 1,725 s each on 16 vCPUs (AMD EPYC).", "PBEsol single points without a core hole and with each, in VASP, from a semilocal warm-up, 4 runs (190 atoms): 150 to 435 s each on 16 vCPUs (AMD EPYC).", "PBEsol single point without a core hole, in VASP, from a semilocal warm-up (190 atoms): 63 s on 16 vCPUs (Intel Xeon)."]}